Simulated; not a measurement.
{"material": "amorphous La₅₈Si₄₂ oxide", "nominal_atomic_percent": {"La": 21.4, "O": 63.1, "Si": 15.5}, "how_its_cells_were_made": "The learned potential PET-MAD-S 1.6 cooled 6 melts of about 102 atoms (starting temperature 3800 to 4100 K) at 84 to 90 K/ps, with its pressure corrected to DFT's, to 45% of their starting temperature, and then to 300 K in a few ps. VASP, in r²SCAN+rVV10 without spin, then relaxed each glass's atoms and volume at 0 K. Springs kept the hot anions from pairing. So fast a quench leaves more disorder than a real glass has, and the composition may really crystallise or unmix.", "cell": "Number 2 of 6. One cell's values scatter about the glass's.", "atoms_in_the_cell": {"La": 22, "O": 65, "Si": 16}, "structure": {"method": "A learned potential's quench, last relaxed in r²SCAN+rVV10 by our DFT code.", "cubic_cell_side_angstrom": 11.573, "positions_angstrom": {"La": [[10.32, 7.73, 11.08], [8.89, 4.25, 10.9], [1.03, 0.06, 9.14], [1.5, 7.76, 3.25], [7.87, 4.86, 5.9], [5.52, 5.64, 10.62], [10.98, 8.3, 7.03], [2.09, 5.73, 6.86], [6.6, 2.12, 8.53], [4.84, 5.56, 3.57], [10.02, 1.89, 2.73], [0.76, 11.4, 5.14], [5.37, 9.77, 1.27], [3.21, 2.36, 5.63], [5.96, 8.76, 6.23], [11.27, 2.77, 7.15], [2.12, 0.51, 1.5], [3.07, 2.96, 9.87], [7.95, 10.27, 9.54], [8.81, 0.01, 5.67], [8.44, 7.8, 3.87], [6.33, 2.88, 1.4]], "O": [[10.59, 1.51, 5.24], [7.94, 9.42, 5.48], [10.4, 10.56, 10.3], [2.86, 3.82, 3.67], [4.25, 4.84, 6.01], [0.71, 6.65, 8.7], [5.99, 7.58, 0.09], [6.53, 3.58, 10.65], [1.55, 1.09, 7.03], [5.65, 10.47, 10.63], [10.39, 9.72, 1.21], [10.74, 8.42, 3.45], [10.28, 4.48, 6.02], [0.88, 7.85, 0.81], [9.44, 8.28, 8.92], [9.45, 5.73, 4.05], [8.73, 6.75, 7.02], [3.96, 5.25, 8.65], [4.4, 2.89, 7.68], [5.36, 1.17, 4.65], [1.93, 5.53, 10.92], [3.34, 7.45, 5.02], [11.17, 0.62, 0.94], [4.67, 0.63, 2.03], [3.94, 9.94, 6.03], [7.79, 1.44, 3.63], [6.57, 6.69, 4.88], [8.85, 0.54, 7.99], [5.9, 5.02, 1.61], [2.09, 1.24, 10.9], [7.96, 6.15, 9.65], [0.32, 6.44, 5.16], [1.43, 3.99, 1.44], [7.3, 2.26, 6.1], [1.1, 4.1, 8.9], [3.03, 0.35, 4.05], [5.26, 10.22, 3.6], [10.71, 10.41, 6.49], [7.15, 8.42, 2.13], [8.22, 8.91, 11.38], [1.41, 9.01, 5.6], [2.93, 6.14, 1.89], [8.61, 6.56, 0.77], [3.79, 4.1, 0.23], [0.06, 4.32, 3.6], [3.48, 10.36, 8.99], [0.89, 10.23, 2.86], [2.68, 8.34, 10.4], [8.28, 1.09, 10.38], [3.11, 8.06, 7.59], [0.99, 1.98, 3.07], [10.03, 11.04, 3.51], [6.25, 3.59, 4.06], [8.64, 3.07, 1.31], [3.05, 9.36, 1.29], [6.89, 8.22, 8.34], [6.02, 11.12, 8.15], [1.52, 3.75, 6.13], [1.1, 9.38, 8.54], [1.07, 10.28, 11.46], [4.63, 1.13, 9.66], [8.95, 3.05, 8.75], [6.39, 4.58, 7.74], [10.93, 1.6, 9.36], [10.91, 5.44, 10.59]], "Si": [[9.34, 1.5, 9.22], [10.87, 9.89, 2.78], [2.54, 5.01, 0.79], [0.74, 5.42, 9.77], [4.81, 4.48, 7.49], [6.7, 2.14, 4.6], [8.19, 7.25, 8.48], [7.5, 7.74, 0.68], [10.85, 5.26, 4.71], [1.95, 8.87, 0.21], [11.03, 10.81, 0.16], [2.6, 8.96, 8.88], [4.59, 0.1, 3.62], [1.4, 3.55, 3.03], [2.95, 8.72, 5.99], [4.91, 11.14, 9.35]]}}, "density": {"method": "The volume that VASP's r²SCAN+rVV10 gave after the learned potential's quench.", "known_error": "It was 4% from the measured density (root mean square) in 45 oxide glasses and dense films.", "g_per_cm3": 4.87}, "thermal_conductivity": {"method": "Calculated by the harmonic theory of Allen and Feldman, in r²SCAN+rVV10 without spin, by our plane-wave PAW DFT code. That relaxed the cell's atoms again at its volume, to 0.003 eV/Å, and found its force constants by perturbation theory, at 500 eV and Γ. They were interpolated to 4×4×4 wavevectors, with the long-ranged forces of the Born charges. A mode's diffusivity sums its couplings to the others by the heat flux, and we gave that sum's delta function a Gaussian's standard deviation of 1 meV, which is four spacings of the lower half of the modes. The modes have Bose–Einstein statistics, and the structure is frozen at every temperature. Anharmonicity, the long free paths of sound waves, any electrons' heat and a film's interfaces are left out.", "known_error": "It usually reads low, and it failed its check on films. For about 55 bulk oxide glasses at room temperature, it gave a median 0.8 of the measured value, and 0.65 to 1.1 for eight in ten. About a quarter of those were measured as diffusivities, which we multiplied by our own heat capacities. For 19 oxide and nitride films the median was 0.8 too, but that range was 0.5 to 1.6, and it predicted the changes between one laboratory's films no better than assuming none. In–Zn and In–Ga–Zn oxides read 0.45 to 0.75, and no oxide of Hf or Zr could be checked. Other temperatures are nearly unchecked, and the cold values can be much lower still, as Si₃N₄'s was at 100 K.", "cautions": ["Some of these results are doubtful; see the notes after them."], "at_300_k_w_per_m_k": 0.596, "along_x_y_and_z_at_300_k_w_per_m_k": [0.607, 0.562, 0.619], "by_temperature_w_per_m_k": {"100 K": 0.344, "150 K": 0.446, "200 K": 0.515, "250 K": 0.562, "300 K": 0.596, "400 K": 0.64, "500 K": 0.665, "600 K": 0.681}, "notes_on_the_results": {"cautions": ["In this cell, some interpolated modes away from Γ are imaginary, and are left out."]}}, "dielectric_response": {"method": "Perturbation theory in r²SCAN+rVV10 by our DFT code, on a shifted 2×2×2 mesh, with the ions' part from the harmonic modes at Γ. One soft mode can dominate that part in a cell.", "known_error": "These weren't themselves checked against measurements. In 356 oxide cells both constants were a median 2% above those of a method in VASP, whose static constant erred by about 25% against measured oxides. That one was 1.6 to 1.8 times too high for five of nine films with much La or Zr, and only 0.4 to 0.6 of the four highest measured constants, those of Nb₂O₅, SrTa₂O₆, LaLuO₃ and a bismuth borate.", "electronic_dielectric_constant": 3.38, "static_dielectric_constant": 16.2, "mean_born_charges_e": {"La": 4.01, "O": -2.12, "Si": 3.12}}, "run_times": ["r²SCAN+rVV10 relaxation, perturbation theory with a field and Allen–Feldman sums in our DFT code (103 atoms): 681 s on 16 vCPUs (AMD EPYC)."]}